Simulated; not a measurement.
{"formula": "WMn5", "space_group": "F-43m", "property": "magnetic ground state among collinear orders", "method": {"name": "r²SCAN", "program": "dft", "known_error": "On metals of V to Ni other than oxides and halides in our tests, it told rightly whether a magnet has a net moment or is an antiferromagnet in 82 of 96, made strong magnets' net moments 14% too large on average, and gave moments to 13 of 22 that have no magnetic order. Its competing phases and elements may have used any of our builds. Put on one zero, their energies agreed within 0.13 meV per atom in nine of ten, but about one magnetic run in fifty ended in another state."}, "notes": ["The moments are spins alone, and a site's is that within a sphere whose radius is about 0.4 of its atom's shortest bond.", "A label such as Mn1 counts that element's sites, in the structure's order.", "The values with spin–orbit coupling rest on a further run, with no atom moved and the spins started along c. All the others leave it out.", "Plain r²SCAN's moments in the antiferromagnetic metals that we tested were about right where the measured ones are large, but 1 to 2 μB too high where those are about 2 μB or less. Plain r²SCAN also gives moments, small or large, to many metals that have no magnetic order.", "r²SCAN's large moments on Mn made several metals' volumes over 5% too large in our tests."], "caution": "Some of these results are doubtful; see the notes after them.", "structure": {"cell": {"a": 6.747}, "sites": [["W", "4a", 0, 0, 0], ["Mn", "4c", 0.25, 0.25, 0.25], ["Mn", "16e", 0.6234, 0.6234, 0.6234]], "relaxed_in": "r²SCAN", "starting_structure": "a calculated one from the Alexandria database"}, "values": {"magnetic_order": "antiferromagnetic", "kind_of_order_is_decided_in_this_method": true, "net_moment_μB_per_formula_unit": 0.0, "site_moments_μB": {"Mn1": [3.64, -3.64], "Mn2": [2.22, -2.22]}, "with_spin_orbit": {"sizes_of_spin_moments_μB": {"Mn": {"from": 2.22, "to": 3.64}}}, "without_it_on_the_same_k_points": {"sizes_of_spin_moments_μB": {"Mn": {"from": 2.22, "to": 3.64}}}, "list_of_orders": [{"order": "the ground state's order (spins opposed in 2/3 of the Mn2–Mn2 pairs at 2.35 Å and none at 2.38 Å)", "energy_meV_per_magnetic_atom": -104}, {"order": "spins opposed in half of the Mn2–Mn2 pairs at 2.35 Å and none at 2.38 Å", "energy_meV_per_magnetic_atom": -69}, {"order": "spins opposed in 2/3 of the Mn2–Mn2 pairs at 2.35 Å and 2/3 at 2.38 Å", "energy_meV_per_magnetic_atom": -48}, {"order": "spins opposed in none of the Mn2–Mn2 pairs at 2.35 Å and half at 2.38 Å", "energy_meV_per_magnetic_atom": -39}, {"order": "parallel spins on Mn1 and Mn2 with W opposed", "energy_meV_per_magnetic_atom": 0}]}, "ground_state": {"method": "r²SCAN", "program": "dft", "energy_above_hull_meV_per_atom": 147}, "notes_on_the_results": {"notes": ["By their coarse meshes of k-points, the list's energies can be several meV off.", "Spins are opposed in 2/3 of the Mn2–Mn2 pairs at 2.35 Å and in none at 2.42 Å.", "This is the lowest state found from 17 collinear starts. The list's distances and energies, per Mn, are from rougher runs with fewer k-points, on the structure relaxed from parallel spins. With the two compared states relaxed and with the full k-points, this state lies 122 meV per Mn below the state whose large Mn spins are parallel. The list leaves out further states, from −37 up.", "In its magnetic order, a distortion strains the crystal by up to 1.3% and shifts atoms by up to 0.04 Å, which is averaged out in the structure that is given."]}}